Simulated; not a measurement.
{"formula": "C9H14N4NiS4", "space_group": "P-1", "property": "electric field gradients and quadrupole couplings", "method": {"name": "r²SCAN+rVV10", "program": "our DFT code", "known_error": "In our tests on 74 crystals, 83 quadrupole couplings of various elements lay typically 10% from the measured ones, and within 25% four times in five, though small ones can be far off."}, "notes": ["The gradients are for atoms at rest. Vzz is the tensor's principal value of largest size. A coupling is the size of eQVzz/h, for the isotope's tabulated quadrupole moment Q (Stone, IAEA, INDC(NDS)-0833, 2021). A site's number counts its element's sites in the structure's order.", "The gradient at Ni is less sure than the known error says. In our repeats of gradients over 0.3 × 10²¹ V/m² that passed our other checks, our DFT code's and VASP's sizes differed by over a quarter at 17 of 48 sites of Ni and 12 of 44 of Ir, against 4% of all others.", "Our tests had no ²H, and no ¹⁴N in a molecule. Where water or a CH₃, NH₃ or NH₄ group turns, a measured coupling is an average, and can be far smaller.", "The remaining notes are on the crystal's structure and ground state.", "In a crystal of molecules, the gap in r²SCAN+rVV10 was typically 35 to 45% narrower than by G₀W₀ in our tests."], "caution": "Some of these results are doubtful; see the notes after them.", "values": {"sites": {"Ni": {"Vzz_1e21_V_per_m2": -14.2, "asymmetry": 0.03, "isotope": "61Ni", "quadrupole_coupling_size_MHz": 55.5, "highest_NQR_line_MHz": 27.8}, "C1": {"Vzz_1e21_V_per_m2": 1.13, "asymmetry": 0.42}, "C2": {"Vzz_1e21_V_per_m2": -1.75, "asymmetry": 0.85}, "C3": {"Vzz_1e21_V_per_m2": 3.22, "asymmetry": 0.37}, "C4": {"Vzz_1e21_V_per_m2": 0.68, "asymmetry": 0.11}, "C5": {"Vzz_1e21_V_per_m2": 2.93, "asymmetry": 0.04}, "C6": {"Vzz_1e21_V_per_m2": 3.25, "asymmetry": 0.34}, "C7": {"Vzz_1e21_V_per_m2": 2.94, "asymmetry": 0.03}, "C8": {"Vzz_1e21_V_per_m2": 1.63, "asymmetry": 0.93}, "C9": {"Vzz_1e21_V_per_m2": 1.17, "asymmetry": 0.21}, "N1": {"Vzz_1e21_V_per_m2": 8.58, "asymmetry": 0.78, "Vzz_axis": "at 50° to its shortest bond (to C)", "isotope": "14N", "quadrupole_coupling_size_MHz": 4.24, "highest_NQR_line_MHz": 4.01}, "N2": {"Vzz_1e21_V_per_m2": 5.19, "asymmetry": 0.83, "Vzz_axis": "at 54° to its shortest bond (to C)", "isotope": "14N", "quadrupole_coupling_size_MHz": 2.57, "highest_NQR_line_MHz": 2.46}, "N3": {"Vzz_1e21_V_per_m2": 5.18, "asymmetry": 0.84, "Vzz_axis": "at 54° to its shortest bond (to C)", "isotope": "14N", "quadrupole_coupling_size_MHz": 2.56, "highest_NQR_line_MHz": 2.46}, "N4": {"Vzz_1e21_V_per_m2": 8.51, "asymmetry": 0.89, "Vzz_axis": "at 50° to its shortest bond (to C)", "isotope": "14N", "quadrupole_coupling_size_MHz": 4.21, "highest_NQR_line_MHz": 4.09}, "H1": {"Vzz_1e21_V_per_m2": 2.8, "asymmetry": 0.04, "isotope": "2H", "quadrupole_coupling_size_MHz": 0.194, "highest_NQR_line_MHz": 0.147}, "H2": {"Vzz_1e21_V_per_m2": 2.8, "asymmetry": 0.05, "isotope": "2H", "quadrupole_coupling_size_MHz": 0.193, "highest_NQR_line_MHz": 0.148}, "H3": {"Vzz_1e21_V_per_m2": 2.75, "asymmetry": 0.04, "isotope": "2H", "quadrupole_coupling_size_MHz": 0.19, "highest_NQR_line_MHz": 0.145}, "H4": {"Vzz_1e21_V_per_m2": 2.74, "asymmetry": 0.03, "isotope": "2H", "quadrupole_coupling_size_MHz": 0.189, "highest_NQR_line_MHz": 0.143}, "H5": {"Vzz_1e21_V_per_m2": 2.57, "asymmetry": 0.07, "isotope": "2H", "quadrupole_coupling_size_MHz": 0.178, "highest_NQR_line_MHz": 0.136}, "H6": {"Vzz_1e21_V_per_m2": 2.79, "asymmetry": 0.05, "isotope": "2H", "quadrupole_coupling_size_MHz": 0.193, "highest_NQR_line_MHz": 0.147}, "H7": {"Vzz_1e21_V_per_m2": 2.66, "asymmetry": 0.05, "isotope": "2H", "quadrupole_coupling_size_MHz": 0.184, "highest_NQR_line_MHz": 0.14}, "H8": {"Vzz_1e21_V_per_m2": 2.77, "asymmetry": 0.04, "isotope": "2H", "quadrupole_coupling_size_MHz": 0.191, "highest_NQR_line_MHz": 0.146}, "H9": {"Vzz_1e21_V_per_m2": 2.78, "asymmetry": 0.06, "isotope": "2H", "quadrupole_coupling_size_MHz": 0.192, "highest_NQR_line_MHz": 0.147}, "H10": {"Vzz_1e21_V_per_m2": 2.64, "asymmetry": 0.08, "isotope": "2H", "quadrupole_coupling_size_MHz": 0.182, "highest_NQR_line_MHz": 0.14}, "H11": {"Vzz_1e21_V_per_m2": 2.78, "asymmetry": 0.04, "isotope": "2H", "quadrupole_coupling_size_MHz": 0.192, "highest_NQR_line_MHz": 0.146}, "H12": {"Vzz_1e21_V_per_m2": 2.79, "asymmetry": 0.05, "isotope": "2H", "quadrupole_coupling_size_MHz": 0.193, "highest_NQR_line_MHz": 0.147}, "H13": {"Vzz_1e21_V_per_m2": 2.72, "asymmetry": 0.03, "isotope": "2H", "quadrupole_coupling_size_MHz": 0.188, "highest_NQR_line_MHz": 0.142}, "H14": {"Vzz_1e21_V_per_m2": 2.81, "asymmetry": 0.04, "isotope": "2H", "quadrupole_coupling_size_MHz": 0.194, "highest_NQR_line_MHz": 0.148}, "S1": {"Vzz_1e21_V_per_m2": 18.4, "asymmetry": 0.22, "isotope": "33S", "quadrupole_coupling_size_MHz": 30.8, "highest_NQR_line_MHz": 15.6}, "S2": {"Vzz_1e21_V_per_m2": -22.5, "asymmetry": 0.79, "isotope": "33S", "quadrupole_coupling_size_MHz": 37.7, "highest_NQR_line_MHz": 20.7}, "S3": {"Vzz_1e21_V_per_m2": 18.5, "asymmetry": 0.39, "isotope": "33S", "quadrupole_coupling_size_MHz": 31.1, "highest_NQR_line_MHz": 15.9}, "S4": {"Vzz_1e21_V_per_m2": -21.7, "asymmetry": 0.9, "isotope": "33S", "quadrupole_coupling_size_MHz": 36.4, "highest_NQR_line_MHz": 20.5}}}, "structure": {"cell": {"a": 7.554, "b": 8.694, "c": 11.064, "alpha": 105.37, "beta": 103.74, "gamma": 96.82}, "sites": [["Ni", "2i", 0.1689, 0.386, 0.4227], ["C", "2i", 0.0207, 0.7289, 0.2263], ["C", "2i", 0.0887, 0.7425, 0.8326], ["C", "2i", 0.1042, 0.6544, 0.3275], ["C", "2i", 0.2267, 0.7691, 0.4517], ["C", "2i", 0.2427, 0.0634, 0.9803], ["C", "2i", 0.3274, 0.7196, 0.5629], ["C", "2i", 0.3444, 0.4735, 0.0845], ["C", "2i", 0.4066, 0.3971, 0.6706], ["C", "2i", 0.4444, 0.855, 0.6787], ["N", "2i", 0.0591, 0.5866, 0.8124], ["N", "2i", 0.0665, 0.4988, 0.3084], ["N", "2i", 0.3147, 0.5686, 0.5604], ["N", "2i", 0.4225, 0.5479, 0.6743], ["H", "2i", 0.0395, 0.6666, 0.1321], ["H", "2i", 0.0827, 0.8573, 0.2547], ["H", "2i", 0.1026, 0.0885, 0.9687], ["H", "2i", 0.129, 0.2832, 0.7867], ["H", "2i", 0.1423, 0.855, 0.4899], ["H", "2i", 0.2482, 0.4151, 0.1257], ["H", "2i", 0.2678, 0.5034, -0.0005], ["H", "2i", 0.2987, 0.0891, 0.904], ["H", "2i", 0.332, 0.1386, 0.0756], ["H", "2i", 0.3304, 0.8469, 0.4277], ["H", "2i", 0.4028, 0.8492, 0.7656], ["H", "2i", 0.4304, 0.9721, 0.6629], ["H", "2i", 0.41, 0.1571, 0.3033], ["H", "2i", 0.4396, 0.3949, 0.0576], ["S", "2i", 0.0173, 0.1661, 0.2778], ["S", "2i", 0.2463, 0.8573, 0.9822], ["S", "2i", 0.2678, 0.2372, 0.5394], ["S", "2i", 0.4734, 0.6634, 0.2009]], "relaxed_in": "r²SCAN+rVV10", "starting_structure": "a measured one from the Crystallography Open Database"}, "ground_state": {"method": "r²SCAN+rVV10", "program": "our DFT code", "energy_above_hull_meV_per_atom": 224, "magnetic_order": "none"}, "notes_on_the_results": {"notes": ["By Löwdin's projections, N1's p orbital along the axis of Vzz holds 0.99 electrons, and the two across it 1.42 each on average; N2's p orbital along the axis of Vzz holds 1.07 electrons, and the two across it 1.38 each on average; N4's p orbital along the axis of Vzz holds 0.99 electrons, and the two across it 1.41 each on average. These counts move charge from anions to cations, so they compare only between sites with like neighbours, and to about 0.03 electron. In our tests such counts followed large changes of a gradient, but not always those of about 10%.", "Where the asymmetry is near 1, Vzz's sign and axis say little.", "The remaining notes are on the crystal's structure and ground state.", "Its volume ends 5% smaller than in the measured structure from which it began. The calculation leaves out thermal and zero-point expansion."]}, "run_times": {"this_property": ["Our DFT code, r²SCAN+rVV10 single point with electric field gradients (64 atoms, 72 k-points): 33 s on 16 vCPUs (AMD EPYC).", "Our DFT code, r²SCAN+rVV10 single point (64 atoms, 72 k-points): 41 s on 16 vCPUs (AMD EPYC).", "Together these used 20 vCPU-minutes."]}}